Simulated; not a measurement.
{"formula": "C9H18N4O2", "space_group": "P-1", "property": "relaxed structure and formation energy", "method": {"name": "r²SCAN+rVV10", "program": "dft", "known_error": "On molecular and organic crystals with hydrogen in our tests, none with a Hubbard U, it put 14 formation energies 0.1 eV per atom below their measured enthalpies, and made volumes 5% too small, on average. Its competing phases and elements may have used any of our builds. Put on one zero, their energies agreed within 0.13 meV per atom in nine of ten, but about one magnetic run in fifty ended in another state."}, "notes": ["The hull is built from a list of measured and predicted phases of these elements, in the same method. Most of those were relaxed by a learned potential and then loosely by DFT, which in a few left the potential's cell as it was.", "The formation energy leaves out zero-point energy, which matters with so much hydrogen, and in our tests those of compounds rich in N–H bonds lay 0.06 to 0.19 eV per atom below their measured enthalpies.", "The cohesive energy is relative to free atoms, and not to free molecules.", "An organic compound can lie far above the hull and still keep, since its bonds change only over high barriers.", "The groups are judged by their atoms' distances, and leave out bonds to metals.", "A label such as C1 counts that element's sites, in the structure's order.", "The formation energy is relative to graphite, H₂ molecules, O₂ molecules and N₂ molecules.", "Our list of phases has no other structure of this formula, so none was compared.", "In a crystal of molecules, the gap in r²SCAN+rVV10 was typically 35 to 45% narrower than by G₀W₀ in our tests."], "structure": {"cell": {"a": 8.474, "b": 8.493, "c": 8.488, "alpha": 70.86, "beta": 83.01, "gamma": 62.19}, "sites": [["C", "2i", 0.0148, 0.3116, 0.1994], ["C", "2i", 0.0927, 0.7323, 0.2929], ["C", "2i", 0.1127, 0.1007, 0.2676], ["C", "2i", 0.1867, 0.6103, 0.8242], ["C", "2i", 0.2196, 0.8095, 0.1988], ["C", "2i", 0.2168, 0.2128, 0.7007], ["C", "2i", 0.3981, 0.0767, 0.7902], ["C", "2i", 0.4536, 0.6453, 0.71], ["C", "2i", 0.4895, 0.8108, 0.6868], ["H", "2i", 0.0382, 0.3687, 0.2874], ["H", "2i", 0.0672, 0.3618, 0.0801], ["H", "2i", 0.0801, 0.7391, 0.4213], ["H", "2i", 0.1082, 0.0889, 0.0304], ["H", "2i", 0.1273, 0.0261, 0.8085], ["H", "2i", 0.1499, 0.5848, 0.2995], ["H", "2i", 0.19, 0.8118, 0.6093], ["H", "2i", 0.1871, 0.3551, 0.6931], ["H", "2i", 0.2185, 0.2083, 0.5723], ["H", "2i", 0.2556, 0.7757, 0.0818], ["H", "2i", 0.3422, 0.7453, 0.2747], ["H", "2i", 0.3672, 0.2333, 0.3345], ["H", "2i", 0.3969, 0.103, 0.9081], ["H", "2i", 0.4168, 0.9214, 0.5741], ["H", "2i", 0.5022, 0.1059, 0.7145], ["H", "2i", 0.5162, 0.5834, 0.6097], ["H", "2i", 0.5114, 0.5385, 0.8291], ["H", "2i", 0.481, 0.2038, 0.0746], ["O", "2i", 0.1574, 0.0192, 0.4173], ["O", "2i", 0.2698, 0.4703, 0.9424], ["N", "2i", 0.0809, 0.1647, 0.7947], ["N", "2i", 0.142, 0.0118, 0.1548], ["N", "2i", 0.2637, 0.7005, 0.7078], ["N", "2i", 0.4305, 0.8836, 0.8276]], "relaxed_in": "r²SCAN+rVV10", "before_relaxation": {"source": "a measured one from the Crystallography Open Database", "space_group": "P-1", "cell": {"a": 8.658, "b": 8.663, "c": 8.888, "alpha": 69.11, "beta": 83.51, "gamma": 62.49}, "sites": [["C", "2i", 0.0137, 0.3052, 0.1924], ["C", "2i", 0.088, 0.7363, 0.2911], ["C", "2i", 0.1116, 0.0961, 0.2616], ["C", "2i", 0.1806, 0.6185, 0.8273], ["C", "2i", 0.2129, 0.8105, 0.2026], ["C", "2i", 0.2163, 0.2073, 0.7071], ["C", "2i", 0.3931, 0.0694, 0.7913], ["C", "2i", 0.4401, 0.6527, 0.7138], ["C", "2i", 0.4759, 0.8139, 0.6906], ["H", "2i", 0.0391, 0.3558, 0.2623], ["H", "2i", 0.0568, 0.3473, 0.0879], ["H", "2i", 0.0749, 0.7458, 0.3978], ["H", "2i", 0.107, 0.0718, 0.0565], ["H", "2i", 0.1201, 0.038, 0.8125], ["H", "2i", 0.1355, 0.6064, 0.3039], ["H", "2i", 0.1855, 0.7982, 0.6313], ["H", "2i", 0.1922, 0.331, 0.6995], ["H", "2i", 0.2146, 0.2062, 0.5986], ["H", "2i", 0.245, 0.7768, 0.1065], ["H", "2i", 0.3183, 0.7526, 0.2712], ["H", "2i", 0.4004, 0.2238, 0.3217], ["H", "2i", 0.4015, 0.087, 0.8914], ["H", "2i", 0.4132, 0.9142, 0.5925], ["H", "2i", 0.4824, 0.0907, 0.7237], ["H", "2i", 0.4909, 0.6021, 0.6287], ["H", "2i", 0.4957, 0.5562, 0.816], ["H", "2i", 0.5, 0.1974, 0.097], ["O", "2i", 0.1559, 0.0134, 0.4052], ["O", "2i", 0.2644, 0.4817, 0.9436], ["N", "2i", 0.0822, 0.1605, 0.7967], ["N", "2i", 0.1391, 0.0106, 0.1565], ["N", "2i", 0.2547, 0.706, 0.712], ["N", "2i", 0.4233, 0.8798, 0.826]]}}, "values": {"formation_energy_eV_per_atom": -0.264, "energy_above_hull_meV_per_atom": 130, "cohesive_energy_eV_per_atom": 4.4, "band_gap_eV": 4.37, "gap_is_direct": false, "least_direct_gap_eV": 4.42, "density_g_per_cm3": 1.39, "volume_Å3_per_atom": 7.73, "magnetic_order": "none", "covalent_groups_of_non_metals_per_formula_unit": {"C9H18N4O2": 1}, "dimensions_of_bonding": 0, "is_polar": false, "nearest_neighbours_Å": {"H–N": 1.01, "C–H": 1.09, "C–O": 1.23}, "neighbours": {"C1": "2 H at 1.09 Å (108° apart) and 2 C at 1.51 and 1.53 Å (C–C–C 114°)", "C2, C5, C6, C7, C8 and C9": "2 H at 1.09 to 1.10 Å (107 to 108° apart), 1 N at 1.45 to 1.46 Å and 1 C at 1.52 to 1.53 Å (N–C–C 109 to 113°)", "C3 and C4": "1 O at 1.23 to 1.24 Å, 1 N at 1.34 Å (O–C–N 124°) and 1 C at 1.51 to 1.53 Å", "H1, H2, H3, H6, H8, H9, H10, H11, H12, H13, H14, H15, H16 and H17": "1 C at 1.09 to 1.10 Å", "H4": "1 N at 1.03 Å, facing 1 N at 1.90 Å (N–H···N 164°)", "H5": "1 N at 1.02 Å, facing 1 N at 2.84 Å (N–H···N 157°, beyond van der Waals contact), with 1 N to the side at 2.27 Å (N–H···N 109°)", "H7": "1 N at 1.02 Å, facing 1 O at 1.90 Å (N–H···O 153°)", "H18": "1 N at 1.01 Å, facing 1 O at 2.15 Å (N–H···O 152°)", "O1 and O2": "1 C at 1.23 to 1.24 Å", "N1, N2, N3 and N4": "1 H at 1.01 to 1.03 Å and 2 C at 1.34 to 1.46 Å (C–N–C 113 to 123°)"}, "lowest_mixture_of_other_formulas": [{"formula": "NH3·H2O", "space_group": "Pbca", "share_of_atoms": 0.424, "formation_energy_eV_per_atom": -0.675}, {"formula": "C", "share_of_atoms": 0.258}, {"formula": "NH3", "space_group": "P2_13", "share_of_atoms": 0.242, "formation_energy_eV_per_atom": -0.365, "structure_is_from": "the Materials Project"}, {"formula": "CH4", "space_group": "I-43m", "share_of_atoms": 0.076, "formation_energy_eV_per_atom": -0.258, "structure_is_from": "the Materials Project"}], "energy_above_that_mixture_meV_per_atom": 130}, "measured": ["Measured at 295 K: a = 8.658 Å, b = 8.663 Å, c = 8.888 Å, α = 69.11°, β = 83.51° and γ = 62.49° (Inorganic Chemistry, 1996; COD 4323875). The relaxed volume is 7.5% smaller. In the measured cell, the relaxed fractional coordinates put every atom but H within 0.14 Å of its measured place, and every H within 0.29 Å. A measured place of H is often rough, above all where it was found with X-rays, which hardly see H and put it too near the atom that it is bonded to."], "notes_on_the_results": {"notes": ["DFT reaches this structure both by itself and after a learned potential has taken the relaxation's first steps. No distortion of lower symmetry was looked for, except any that an order of spins or orbitals brings, so the crystal may be unstable against one.", "Its volume ends 7% smaller than in the measured structure from which it began. The calculation leaves out thermal and zero-point expansion.", "The strongest bonds, judged by their lengths, form separate C₉H₁₈O₂N₄ groups, and the shortest contact between those is H–N at 1.90 Å. Between atoms other than H it is O–N at 2.85 Å.", "No moments survive from a start with parallel spins.", "The band gap is indirect, from Γ to the zone-boundary point k = (0.5, 0.5, 0). The least direct gap lies at the zone-boundary point k = (0.5, 0.5, 0). Here k is in the reciprocal axes of the conventional cell."]}, "run_times": {"relaxation_and_ground_state": ["The learned potential PET-MAD, first guess at the structure, which DFT may not use (66 atoms): 32 s on 4 vCPUs (Intel Xeon).", "r²SCAN+rVV10 single point, 2 runs (66 atoms, 3×3×3 k-mesh, spin-polarised): 16 to 29 s each on 16 vCPUs (Intel Xeon).", "r²SCAN+rVV10 relaxation, 5 runs (66 atoms): from 25 s (3×3×3 k-mesh, 2 steps) to 63 s (3×3×3 k-mesh, 15 steps) on 16 vCPUs (Intel Xeon), summing to 3.5 min.", "r²SCAN+rVV10 single point with band energies, 3 runs (66 atoms, 3×3×3 k-mesh): from 15 s (bands at 15 k-points) to 36 s (bands at 107 k-points) on 16 vCPUs (Intel Xeon), summing to 78 s.", "Together these used 91 vCPU-minutes."]}}